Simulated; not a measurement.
{"formula": "Sc7Cl10", "space_group": "C2/m", "property": "effective masses", "method": {"name": "r²SCAN without spin–orbit coupling or phonons, as the bare bands' conductivity masses, averaged over each edge's carriers at 300 K", "program": "The DFT code and BoltzTraP2 26.3.1", "known_error": "We have no test on magnets or on bands as narrow as its electrons' and holes', whose masses depend strongly on the functional, and whose real carriers often hop as small polarons."}, "notes": ["A carrier's mass is the harmonic mean over directions.", "The distance to the next band is the least at one k-point, among the states within 0.1 eV of the edge.", "A density-of-states mass is that of one band with both spins which would hold as many carriers.", "The moments are held in their order, which a real crystal may have lost at 300 K. Another order, even of nearly the same energy, can halve or double a heavy mass.", "Values are capped at 50 mₑ. A heavier mass is only rough, and the interpolation's noise can make it far too light.", "The magnetic cell is 4 times as large as the crystal's primitive cell. That folds the bands, so the next band can be the same one, brought from another wavevector.", "The remaining notes are on the crystal's structure and ground state.", "r²SCAN can choose the wrong magnetic order, or give one to a crystal that really has none."], "caution": "Some of these results are doubtful; see the notes after them.", "structure": {"cell": {"a": 18.981, "b": 3.55, "c": 12.334, "beta": 91.31}, "sites": [["Sc", "2a", 0, 0, 0], ["Sc", "4i", 0.1849, 0, 0.531], ["Sc", "4i", 0.3092, 0, 0.7048], ["Sc", "4i", 0.3316, 0, 0.2471], ["Cl", "4i", 0.1028, 0, 0.3571], ["Cl", "4i", 0.1086, 0, 0.8759], ["Cl", "4i", 0.2172, 0, 0.1449], ["Cl", "4i", 0.4121, 0, 0.4043], ["Cl", "4i", 0.4431, 0, 0.883]], "relaxed_in": "r²SCAN", "starting_structure": "a measured one from the Crystallography Open Database"}, "values": {"electron_mass_mₑ": 16, "electron_masses_by_direction_mₑ": {"along b": 5.7, "along [101]": "over 50", "at 24° from [10−1]": "over 50"}, "electron_mass_within_layers_mₑ": 11, "electron_density_of_states_mass_mₑ": 6.8, "effective_density_of_conduction_states_at_300_K_per_cm3": 4.4e+20, "distance_to_the_next_conduction_band_of_its_spin_eV": 0.0, "distance_to_the_conduction_bottom_of_the_other_spin_eV": 0.02, "hole_mass_mₑ": 5.8, "hole_masses_by_direction_mₑ": {"along b": 1.9, "along a": "over 50", "along c": "over 50"}, "hole_mass_within_layers_mₑ": 3.9, "hole_density_of_states_mass_mₑ": 4.4, "effective_density_of_valence_states_at_300_K_per_cm3": 2.3e+20, "distance_to_the_next_valence_band_of_its_spin_eV": 0.01, "distance_to_the_valence_top_of_the_other_spin_eV": 0.07}, "ground_state": {"method": "r²SCAN", "program": "dft", "energy_above_hull_meV_per_atom": 16, "magnetic_order": "ferrimagnetic", "kind_of_order_is_decided_in_this_method": false}, "notes_on_the_results": {"notes": ["Electrons: 5.72 mₑ along b, 250 along [101] and 310 at 24° from [10−1], with a harmonic mean of 16.5. Within the layers the mass runs from 5.72 mₑ along b to 300 at 19° from [10−1], with a harmonic mean of 11.2, or 10.3 with the heavier counted as 50. Their density-of-states mass, that of one band with both spins which would hold as many carriers as all their valleys do, is 6.79 mₑ. At the edge's own wavevector, the next band of its spin lies 0.10 eV higher. Among the states within 0.1 eV of the edge, that vertical distance falls to zero. The other spin's edge lies about 0.02 eV higher.", "Holes: 1.95 mₑ along b, 200 along a and 1300 along c, with a harmonic mean of 5.79. Within the layers the mass runs from 1.95 mₑ along b to 430 at 19° from [10−1], with a harmonic mean of 3.89, or 3.76 with the heavier counted as 50. Their density-of-states mass, that of one band with both spins which would hold as many carriers as all their valleys do, is 4.37 mₑ. At the edge's own wavevector, the next band of its spin lies 0.10 eV lower. Among the states within 0.1 eV of the edge, that vertical distance falls to about 0.01 eV. The other spin's edge lies about 0.07 eV lower.", "The gap of these bands, 0.20 eV, is well under HSE06's, 0.53, so their edges may be other states than the real ones, or have other shapes.", "The remaining notes are on the crystal's structure and ground state.", "The magnetic order is undecided, since most of the net moment is that of Sc spins, alone or in chains or layers, on which the other spins' couplings largely cancel, and no order was obtained that differs only in that these alternate.", "The pattern of the opposed spins is in doubt, since the order that was lowest in rougher runs seems to lack a change of structure by which the ground state gained.", "In its magnetic order, a distortion shifts atoms by up to 0.08 Å, which is averaged out in the structure that is given.", "In r²SCAN, a gap as narrow as this crystal's is often half the real one, or less."]}, "run_times": {"this_property": ["r²SCAN single point with band energies, 5 runs (68 atoms, 36 k-points, spin-polarised): from 6.6 min (bands at 19 k-points) to 22 min (bands at 320 k-points) on 16 vCPUs (AMD EPYC), summing to 72 min.", "BoltzTraP2, band interpolation and Boltzmann transport (68 atoms, 38 bands, 419 irreducible k-points): 5 s on 4 vCPUs (Intel Xeon).", "Together these used 19 vCPU-hours."]}}